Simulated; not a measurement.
{"formula": "Cr3IrN", "space_group": "Pm-3m", "property": "surface energy and work function", "of": {"face": "(1 1 1)", "termination": "half a plane of N, with Cr3Ir at 1.12 Å beneath it as cut"}, "method": {"name": "r²SCAN on a slab", "program": "dft", "known_error": "In our r²SCAN tests on four faces of Fe and Ni, work functions were 0.25 to 1.0 eV too low, and Fe's mean surface energy matched measurement; other magnets' are untested."}, "notes": ["The slab was started in the crystal's magnetic order, and no other was tried at the face.", "The surface stress is rough: in our test on one face of a metal, it went from 0.8 to 1.9 N/m with the mesh and the thickness.", "The moments are sizes, for each element's outermost atoms, however deep those lie. Each is within a sphere whose radius is about 0.4 of its atom's shortest bond, so a change in that bond at the face changes the value by that alone.", "The cut leaves half of one plane on each side, and a face that ends in a whole plane can have very different values.", "The slab is bare and stoichiometric. A learned potential (PET-OMat) chose its cut and starting positions, from which r²SCAN relaxed it, with its middle held. A reconstruction may have been missed, and no other thickness was tried.", "The values leave out spin–orbit coupling.", "The remaining notes are on the crystal's structure and ground state.", "r²SCAN can give a metal moments that are too large, or that the real one lacks, and can choose the wrong order.", "r²SCAN puts the magnetic metals Cr, Fe and Co too low in energy beside many of their compounds, so this crystal's energy above the hull may be too high."], "caution": "The crystal's structure or ground state is in some doubt; see the notes after the results.", "values": {"surface_energy_J_per_m2": 2.41, "work_function_eV": 4.87, "tensile_surface_stress_averaged_over_directions_N_per_m": 0.4, "outer_atoms_move_out_from_slab_middle_A": {"N": -0.07}, "moment_within_spheres_of_topmost_atoms_μB": {"Cr": {"least": 1.78, "greatest": 2.63}}, "their_moment_within_spheres_in_the_crystal_μB": {"Cr": {"least": 1.8, "greatest": 2.14}}}, "structure": {"cell": {"a": 3.881}, "sites": [["Cr", "3c", 0, 0.5, 0.5], ["Ir", "1a", 0, 0, 0], ["N", "1b", 0.5, 0.5, 0.5]], "relaxed_in": "r²SCAN", "starting_structure": "a calculated one from the Materials Project", "slab": {"atoms": 50, "thickness_A": 11.2, "surface_cell": {"a": 5.49, "b": 9.5, "gamma": 89.9}}}, "ground_state": {"method": "r²SCAN", "program": "dft", "energy_above_hull_meV_per_atom": 94, "magnetic_order": "ferrimagnetic"}, "notes_on_the_results": {"notes": ["The cut breaks 23.0 Cr–Cr (2.74 to 2.75 Å), 23.0 Cr–Ir (2.74 to 2.75 Å) and 11.5 Cr–N (1.94 to 1.95 Å) bonds per nm², for the two new faces together.", "Another cut of this face gives 2.42 J/m², as the mean of its two sides.", "The remaining notes are on the crystal's structure and ground state.", "A non-collinear magnetic order, of which none was calculated, is likely to be lower.", "In its magnetic order, a distortion strains the crystal by up to 0.2%, which is averaged out in the structure that is given."]}, "run_times": {"this_property": ["The learned potential PET-OMat, first guess at the structure, which DFT may not use (5 atoms): 10 s on 4 vCPUs (AMD EPYC).", "The learned potential PET-OMat, screening and relaxations of candidate slabs, 3 runs (at most 96 atoms): from 48 s (1 face) to 3.6 min (7 faces) on 16 vCPUs (AMD EPYC), summing to 5.2 min.", "r²SCAN relaxation in a fixed cell (15 atoms, 100 k-points, spin-polarised, cell with vacuum, 5 steps): 5 s on one H100 GPU.", "r²SCAN single point, 3 runs (spin-polarised): from 40 s (5 atoms, 3,332 k-points) to 4.5 min (15 atoms, 196 k-points, cell with vacuum) on 4 vCPUs, summing to 6.1 min.", "r²SCAN single point (10 atoms, 1,740 k-points, spin-polarised): 5 s on one H100 GPU.", "r²SCAN relaxation in a fixed cell, 4 runs (spin-polarised, cell with vacuum): from 50 s (20 atoms, 70 k-points, 6 steps) to 3.2 min (50 atoms, 28 k-points, 8 steps) on 16 vCPUs (AMD EPYC), summing to 7.3 min.", "r²SCAN single point, 4 runs (spin-polarised, cell with vacuum): from 52 s (25 atoms, 100 k-points) to 3.2 min (50 atoms, 60 k-points) on 16 vCPUs (AMD EPYC), summing to 6.8 min.", "r²SCAN single point, 2 runs (5 atoms, spin-polarised): 59 s (3,360 k-points) and 90 s (2,900 k-points) on 4 vCPUs (AMD EPYC).", "Together these used 5.7 vCPU-hours and 10 s of an H100.", "These runs were for 5 cuts of its faces together."]}}